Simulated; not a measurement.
{"formula": "CaNi3Sn2", "space_group": "P6_3/mmc", "property": "orbital make-up of the electronic states", "method": {"name": "r²SCAN, with Löwdin's projections of the states", "program": "our DFT code", "known_error": "In our tests on 61 crystals, our DFT code and VASP agreed within 0.05 eV on a centre and 1 point on a share nine times in ten, but another choice of orbitals often changes a share by 10 to 60% of itself, and typically moves a centre by 0.1 eV, or by 0.3 for an early metal's d and 0.7 for a metal's p."}, "notes": ["Our DFT code projects the states on free atoms' orbitals, made orthogonal by Löwdin's method, and our own script averages over energy, so counts and shares are approximate.", "A shell's centre is the mean energy of the middle 80% of its filled states, over all its element's atoms, and its marks are the means around their 10% and 90% points. Its count includes its share of the bonds, so a formally empty shell has one too.", "Energies are from the Fermi level, and states are counted down to −12 eV, or −17 for Sn 5s and Sn 5p. A shell may have gaps between its marks, so its centre is a mean and needn't be a level. Weight in a distant band can pull a mark far out, and the centre too.", "Densities of states are of both spins, and are converged to about 5%, except beside narrow peaks and in dips. Those at the Fermi level are averaged over about 0.1 eV, so beside a steep edge they take in its tail.", "The rest of the states lies in shells that aren't named, such as most elements' outer s, or in no orbital, as between the atoms. Most metals' empty p shells aren't projected on, so their neighbours' counts and shares take in part of that weight.", "The empty d shell of Ca is projected on for the shares, and not for the counts.", "The d shell of Ca is wide enough to take in part of the neighbours' states, so its weight at the Fermi level can be too high.", "These states are calculated without spin–orbit coupling, which would split Sn 5p."], "values": {"filled_shells": {"Ni 3d": {"electrons_per_atom": 9.0, "centre_eV": -1.69, "lower_mark_eV": -3.1, "upper_mark_eV": -0.7}, "Sn 5s": {"electrons_per_atom": 1.6, "centre_eV": -7.86, "lower_mark_eV": -9.6, "upper_mark_eV": -3.6}, "Sn 5p": {"electrons_per_atom": 3.3, "centre_eV": -3.05, "lower_mark_eV": -5.2, "upper_mark_eV": -0.8}}, "states_at_the_fermi_level_per_eV_per_atom": 0.49, "mean_states_per_eV_per_atom_in_ranges_from_the_fermi_level": {"−1.5 to 0 eV": 1.57, "−0.3 to 0 eV": 0.6, "0 to 0.3 eV": 0.47, "0 to 1.5 eV": 0.42}, "shares_at_the_fermi_level_percent": {"Ni 3d": 58, "Sn 5p": 21, "Ca 3d": 10, "Sn 5s": 3, "the rest": 7}, "states_at_the_fermi_level_per_eV_per_atom_of_its_element": {"Ca 3d": 0.3, "Ni 3d": 0.57, "Sn 5s": 0.041, "Sn 5p": 0.31}}, "structure": {"cell": {"a": 4.214, "c": 14.27}, "sites": [["Ca", "2b", 0, 0, 0.25], ["Ni", "2a", 0, 0, 0], ["Ni", "4f", "1/3", "2/3", 0.0721], ["Sn", "4f", "1/3", "2/3", 0.6042]], "relaxed_in": "r²SCAN", "starting_structure": "a calculated one from the Alexandria database"}, "ground_state": {"method": "r²SCAN", "program": "our DFT code", "energy_above_hull_meV_per_atom": 50, "magnetic_order": "none"}, "notes_on_the_results": {"notes": ["Within 1.5 eV of the Fermi level the density of states, per eV and atom and averaged over about 0.1 eV, is highest (3.30) at −0.95 eV. It stays above half of that from −1.18 to −0.78 eV. Within 1.5 eV of the Fermi level it is lowest (0.34) at the upper end of that range."]}, "run_times": {"this_property": ["Our DFT code, r²SCAN single point with density of states, 2 runs (12 atoms, 300 k-points, 1,620-point k-mesh for the density of states): 16 to 21 s each on 16 vCPUs (AMD EPYC).", "Of these, the runs added for the analysis of the shells (methods run: r²SCAN) used 5.6 vCPU-minutes.", "Of these, the runs added for the analysis of the Fermi level (methods run: r²SCAN) used 4.3 vCPU-minutes.", "A calculation may also rest on runs that weren't added for it."]}}